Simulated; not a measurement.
{"formula": "Dy2HfS5", "space_group": "Pnma", "property": "electric field gradients and quadrupole couplings", "method": {"name": "r²SCAN", "program": "our DFT code", "known_error": "In our tests on 74 crystals, 83 quadrupole couplings of various elements lay typically 10% from the measured ones, and within 25% four times in five, though small ones can be far off."}, "notes": ["The gradients are for atoms at rest. Vzz is the tensor's principal value of largest size. A coupling is the size of eQVzz/h, for the isotope's tabulated quadrupole moment Q (Stone, IAEA, INDC(NDS)-0833, 2021). A site's number counts its element's sites in the structure's order.", "Spin–orbit coupling is left out, which can move the gradients at and beside Hf. In our tests it moved some heavy elements' by next to nothing, and Bi's in Bi₂Se₃ by over half.", "Any hyperfine field from the 4f moments of Dy is left out.", "The remaining notes are on the crystal's structure and ground state.", "Dy is calculated as trivalent, with its 4f electrons held in the core, so their moment and levels are left out. Its PAW file is pslibrary's, regenerated with an added f projector that was set by agreement with VASP.", "The gap in r²SCAN is typically 20 to 30% too narrow, by our tests.", "The ground state's values with spin–orbit coupling are our DFT code's without it, plus the changes that VASP finds in r²SCAN, since our DFT code can't add it with our PAW files that hold 4f electrons in the core."], "caution": "Some of these results are doubtful; see the notes after them.", "structure": {"cell": {"a": 11.524, "b": 7.719, "c": 7.243}, "sites": [["Dy", "8d", 0.1787, 0.0026, 0.0218], ["Hf", "4c", 0.4946, 0.25, 0.0751], ["S", "4c", 0.2073, 0.25, 0.3105], ["S", "4c", 0.3188, 0.25, 0.8324], ["S", "4c", 0.4966, 0.25, 0.4473], ["S", "8d", 0.0936, 0.0358, 0.6605]], "relaxed_in": "r²SCAN", "starting_structure": "a calculated one from the Materials Project"}, "values": {"sites": {"Dy": {"Vzz_1e21_V_per_m2": null}, "Hf": {"Vzz_1e21_V_per_m2": -10.9, "asymmetry": 0.75, "isotope": "177Hf", "quadrupole_coupling_size_MHz": 885, "highest_NQR_line_MHz": 178}, "S1": {"Vzz_1e21_V_per_m2": 1.96, "asymmetry": 0.31, "Vzz_axis": "along b", "isotope": "33S", "quadrupole_coupling_size_MHz": 3.28, "highest_NQR_line_MHz": 1.67}, "S2": {"Vzz_1e21_V_per_m2": 1.23, "asymmetry": 0.94, "Vzz_axis": "along c", "isotope": "33S", "quadrupole_coupling_size_MHz": 2.06, "highest_NQR_line_MHz": 1.18}, "S3": {"Vzz_1e21_V_per_m2": -0.74, "asymmetry": 0.99, "isotope": "33S", "quadrupole_coupling_size_MHz": 1.25, "highest_NQR_line_MHz": 0.719}, "S4": {"Vzz_1e21_V_per_m2": 2.42, "asymmetry": 0.59, "Vzz_axis": "at 87° to its shortest bond (to Hf)", "isotope": "33S", "quadrupole_coupling_size_MHz": 4.07, "highest_NQR_line_MHz": 2.15}}}, "ground_state": {"method": "r²SCAN", "program": "our DFT code", "energy_above_hull_meV_per_atom": 5, "magnetic_order_without_4f_moments": "none"}, "notes_on_the_results": {"notes": ["In 10²¹ V/m², Vzz comes out as +7.53 (asymmetry 0.69) at Dy. That isn't given as a value, since the 4f electrons are frozen as a round shell, which leaves out their own gradient.", "By Löwdin's projections, S1's p orbital along the axis of Vzz holds 1.56 electrons, and the two across it 1.58 each on average; S2's p orbital along the axis of Vzz holds 1.58 electrons, and the two across it 1.60 each on average; S4's p orbital along the axis of Vzz holds 1.55 electrons, and the two across it 1.58 each on average. These counts move charge from anions to cations, so they compare only between sites with like neighbours, and to about 0.03 electron. In our tests an imbalance of under 0.2 electron followed the gradient poorly.", "Where the asymmetry is near 1, Vzz's sign and axis say little."]}, "run_times": {"this_property": ["Our DFT code, r²SCAN single point with electric field gradients (32 atoms, 72 k-points): 18 s on 16 vCPUs (AMD EPYC).", "Our DFT code, r²SCAN single point (32 atoms, 72 k-points): 33 s on 16 vCPUs (AMD EPYC).", "Together these used 14 vCPU-minutes."]}}